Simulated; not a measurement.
{"material": "Mn₃Si on 3C-SiC(001)", "family": "contacts to silicon carbide", "design": {"semiconductor": "3C-SiC", "face": "(001)", "contact": "Mn3Si"}, "method": "Our DFT code. The contact is strained by up to 7% to fit the semiconductor's face, in up to eight orientations. For each, the learned potential PET-MAD searches where the two crystals end and how their outer atoms lie. Cells are ranked by its interface energy plus its energy for straining 1 nm of the contact. The lowest four, of those within 0.4 J/m² of the lowest, are relaxed in r²SCAN with PAW at 480 eV. Each alternates semiconductor and contact, with no vacuum and two interfaces, which are searched separately. Unless the face is polar, its barrier is the mean of the two. The electrostatic potential in the semiconductor's middle places the bulk's HSE06 band edges against r²SCAN's Fermi level, and the result is the mean over the cells. A cell's k-mesh is shifted to leave out the zone's centre and its other high-symmetry points, so that r²SCAN's narrow gap holds the Fermi level back less. VASP supplied the edges' small steps from the k-mesh to the true extrema, and the valence edge's rise by spin–orbit coupling.", "check_against_measurements": {"summary": "This method failed its comparison with measurements on such contacts. Against 8 published barriers of cleanly laid or reacted contacts on bare 6H-SiC, it was 0.39 eV off (root mean square), and 0.18 eV too high on average. Seven more, on oxygen-covered 3C-SiC, were 0.71 eV too low. Over all 15, the difference between two contacts was 0.51 eV off, which is worse than the 0.41 eV of predicting none, and had the right sign in only 12 of 23 pairs that differ by 0.2 eV or more. Most compounds, and interface energies, are unchecked. The calculated gaps are 0.11 to 0.14 eV under the measured ones in Hara's thesis (Kyoto University). So these values are this method's, and aren't known to be a real contact's.", "properties": {}}, "no_result": "1 of its 1 cells gave no result, as their electrons didn't reach self-consistency, their distances or energies were impossible, or their runs were lost.", "run_times": ["structure search with the learned potential PET-MAD, 3 runs (120 to 236 atoms): 1,009 to 1,660 s each on 16 vCPUs (AMD EPYC)."]}